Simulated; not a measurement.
{"formula": "CuZnCr4S8", "space_group": "F-43m", "property": "magnetic moments under pressure", "method": {"name": "r²SCAN, from cells of slightly less and more volume with the shape and atoms relaxed, at 0 K", "program": "dft", "known_error": "In our tests of r²SCAN on three strongly magnetic metals, the net moment's fall with pressure was within 12% of the measured one in two of them, but three times too small in YFe₂, and in 29 crystals whose d ln m/d ln V was 1 or more, another meta-GGA found no magnetic order in half, and typically differed by a factor of two in the rest."}, "notes": ["The remaining notes are on the crystal's structure and ground state.", "Without a U, r²SCAN can turn an insulating sulfide or selenide with moments into a metal, as r²SCAN did GaV₄S₈ in our tests, though most such metals had no gap in HSE06 either.", "r²SCAN can give a metal moments that are too large, or that the real one lacks, and can choose the wrong order."], "structure": {"cell": {"a": 9.923}, "sites": [["Cu", "4a", 0, 0, 0], ["Zn", "4c", 0.25, 0.25, 0.25], ["Cr", "16e", 0.6265, 0.6265, 0.6265], ["S", "16e", 0.3845, 0.3845, 0.3845], ["S", "16e", 0.8675, 0.8675, 0.8675]], "relaxed_in": "r²SCAN", "starting_structure": "a guess, made by putting other elements into another crystal's structure, and relaxing or resizing it with learned potentials"}, "values": {"log_moment_slope_with_log_volume": 0.54, "hydrostatic_bulk_modulus_GPa": 95.8}, "ground_state": {"method": "r²SCAN", "program": "dft", "energy_above_hull_meV_per_atom": 9, "magnetic_order": "ferromagnetic"}, "notes_on_the_results": {"notes": ["With 2% less and more volume (steps of 0.02 in ln V), and the shape and atoms relaxed, in the same magnetic order, the pressure changes by +2.00 and −1.83 GPa, which is a bulk modulus of 95.8 GPa.", "The integral of the spin density's size, which is 0.99 μB per atom, changes by −1.07% when squeezed and by +1.08% when stretched, so d ln m/d ln V is 0.54. The net moment doesn't change.", "The remaining notes are on the crystal's structure and ground state.", "The ground state's Fermi level lies about 0.2 eV below a gap of about 0.7 eV, with 1 hole between them for every 14 atoms."]}, "run_times": {"this_property": ["r²SCAN relaxation in a fixed cell, 3 runs (14 atoms, 7×7×7 k-mesh, spin-polarised): from 13 s (1 step) to 22 s (3 steps) on 16 vCPUs (AMD EPYC), summing to 56 s."]}}